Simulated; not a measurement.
{"formula": "Si2ON2", "space_group": "Cmc2_1", "property": "effective masses", "method": {"name": "r²SCAN without spin–orbit coupling or phonons, as the bare bands' conductivity masses, averaged over each edge's carriers at 300 K", "program": "The DFT code and BoltzTraP2 26.3.1", "known_error": "In our tests against HSE06 with spin–orbit coupling, r²SCAN's mean masses were 8% off for the electrons of 12 semiconductors and 13% off for the holes of nine, which were mostly too light."}, "notes": ["A carrier's mass is the harmonic mean over directions.", "The distance to the next band is the least at one k-point, among the states within 0.1 eV of the edge.", "The remaining notes are on the crystal's structure and ground state.", "The gap in r²SCAN is typically 20 to 30% too narrow, by our tests."], "structure": {"cell": {"a": 8.885, "b": 5.502, "c": 4.856}, "sites": [["Si", "8b", 0.1768, 0.1506, 0], ["O", "4a", 0, 0.2108, 0.0513], ["N", "8b", 0.2183, 0.1241, 0.6552]], "relaxed_in": "r²SCAN", "starting_structure": "a measured one from the Crystallography Open Database"}, "values": {"electron_mass_mₑ": 0.47, "electron_masses_by_direction_mₑ": {"along a": 0.44, "along c": 0.47, "along b": 0.5}, "electron_density_of_states_mass_mₑ": 0.46, "effective_density_of_conduction_states_at_300_K_per_cm3": 7.9e+18, "conduction_bottom_at": "Γ", "distance_to_the_next_conduction_band_eV": 1.33, "hole_mass_mₑ": 2.9, "hole_masses_by_direction_mₑ": {"along b": 2.2, "along a": 2.6, "along c": 5.7}, "hole_density_of_states_mass_mₑ": 2.9, "effective_density_of_valence_states_at_300_K_per_cm3": 1.3e+20, "valence_top_at": "Γ", "distance_to_the_next_valence_band_eV": 0.37}, "ground_state": {"method": "r²SCAN", "program": "dft", "energy_above_hull_meV_per_atom": 0, "magnetic_order": "none"}, "run_times": {"this_property": ["r²SCAN single point with band energies, 4 runs (10 atoms, 72 k-points): from 5 s (bands at 4 k-points) to 19 s (bands at 145 k-points) on 4 vCPUs, summing to 60 s.", "r²SCAN single point with band energies, 2 runs (10 atoms, 72 k-points, bands at 320 k-points): 13 to 14 s each on 16 vCPUs (AMD EPYC).", "BoltzTraP2, band interpolation and Boltzmann transport (10 atoms, 3 bands, 319 irreducible k-points): 19 s on 4 vCPUs (Intel Xeon).", "Together these used 12 vCPU-minutes."]}}